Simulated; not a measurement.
{"formula": "LaRhP", "space_group": "P6_3/mmc", "property": "relaxed structure and formation energy", "method": {"name": "r²SCAN", "program": "dft", "known_error": "On compounds other than oxides and halides in our tests, it missed measured formation enthalpies by 0.06 eV per atom and volumes by 1.6% on average. Its competing phases and elements may have used any of our builds. Put on one zero, their energies agreed within 0.13 meV per atom in nine of ten, but about one magnetic run in fifty ended in another state."}, "notes": ["A learned potential took the relaxation's first steps, and DFT finished it. No distortion of lower symmetry was looked for, except any that an order of spins or orbitals brings, so the crystal may be unstable against one.", "The hull is built from a list of measured and predicted phases of these elements, in the same method. Most of those were relaxed by a learned potential and then loosely by DFT, which in a few left the potential's cell as it was.", "In our tests the cohesive energies of 22 transition metals missed by 0.4 eV per atom on average, and a compound carries its elements' errors in proportion.", "The states at the Fermi level are averaged over about 0.1 eV.", "The formation energy is relative to double hcp La, fcc Rh and black P (measured enthalpies usually start from red P or else from white P, which lies higher)."], "values": {"formation_energy_eV_per_atom": -1.379, "energy_above_hull_meV_per_atom": 20, "cohesive_energy_eV_per_atom": 5.63, "band_gap_eV": 0.0, "states_at_fermi_level_per_eV_per_atom": 0.77, "unenhanced_sommerfeld_coefficient_mJ_per_K2_per_mol_of_atoms": 1.83, "density_g_per_cm3": 7.31, "volume_Å3_per_atom": 20.66, "magnetic_order": "none", "dimensions_of_bonding": 3, "is_polar": false, "nearest_neighbours_Å": {"Rh–P": 2.38, "La–Rh": 3.18}, "neighbours": {"La": "6 Rh at 3.18 Å and 6 P at 3.18 Å [LaP₆ octahedron, angles 81 to 99°]", "Rh": "3 P at 2.38 Å and 6 La at 3.18 Å [RhP₃ trigonal plane]", "P": "3 Rh at 2.38 Å and 6 La at 3.18 Å"}, "lowest_mixture_of_other_formulas": [{"formula": "LaRh2P", "space_group": "Cmcm", "share_of_atoms": 0.667, "formation_energy_eV_per_atom": -1.157, "structure_is_from": "OQMD"}, {"formula": "LaP", "space_group": "Fm-3m", "share_of_atoms": 0.333, "formation_energy_eV_per_atom": -1.823, "structure_is_from": "the Materials Project"}], "energy_above_that_mixture_meV_per_atom": 0}, "measured": ["Measured on LaRhP (I41md): band gap 0 eV (a metal, no gap)."], "structure": {"cell": {"a": 4.119, "c": 8.437}, "sites": [["La", "2a", 0, 0, 0], ["Rh", "2c", "1/3", "2/3", 0.25], ["P", "2d", "1/3", "2/3", 0.75]], "relaxed_in": "r²SCAN", "before_relaxation": {"source": "a calculated one from the Alexandria database", "space_group": "P6_3/mmc", "cell": {"a": 4.136, "c": 8.396}, "sites": [["La", "2a", 0, 0, 0], ["Rh", "2c", "1/3", "2/3", 0.25], ["P", "2d", "1/3", "2/3", 0.75]]}}, "notes_on_the_results": {"notes": ["Through its 6 P, La shares faces with 2 La, edges with 6 La and 6 Rh, and corners with 12 La (La–P–La 136°) and 6 Rh. Through its 3 P, Rh shares edges with 6 La, and corners with 6 La and 6 Rh (Rh–P–Rh 120°).", "The crystal lies 20 meV per atom above another structure of this formula, one from the Materials Project in space group I4_1md. That structure has a formation energy of −1.399 eV per atom and 20.6 Å³ per atom, and is listed with 6 atoms in its primitive cell. On its own mesh of k-points, that structure's gap is zero in r²SCAN. The Materials Project or the COD lists a sample in that space group.", "No lower state came from starting with parallel or opposed spins."]}, "run_times": {"relaxation_and_ground_state": ["The learned potential PET-MAD, first guess at the structure, which DFT may not use (6 atoms): 8 s on 4 vCPUs (AMD EPYC).", "r²SCAN single point, 9 runs (6 atoms): from 7 s (500 k-points, light settings) to 18 s (864 k-points) on 4 vCPUs (Intel Xeon), summing to 1.9 min.", "r²SCAN single point, 3 runs (12 atoms, spin-polarised, light settings): from 9 s to 12 s (both of those: 250 k-points) on 16 vCPUs (Intel Xeon), summing to 32 s.", "r²SCAN relaxation (6 atoms, 405 k-points, 4 steps): 18 s on 4 vCPUs (Intel Xeon).", "r²SCAN single point with band energies (6 atoms, 500 k-points, bands at 158 k-points): 12 s on 4 vCPUs (Intel Xeon).", "Together these used 19 vCPU-minutes."]}}